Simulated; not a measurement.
{"formula": "Hg3VO2F6", "space_group": "C2/m", "property": "relaxed structure and formation energy", "method": {"name": "r²SCAN+U+rVV10 (U = 1 eV on V)", "program": "dft", "known_error": "On oxides and halides with a U in our tests, it missed measured formation enthalpies by 0.03 eV per atom and volumes by 2% on average; but in 131 F-rich crystals, r²SCAN+rVV10, mostly without a U, made every volume smaller than the measured one, by 6% on average. Its competing phases and elements may have used any of our builds. Put on one zero, their energies agreed within 0.13 meV per atom in nine of ten, but about one magnetic run in fifty ended in another state."}, "notes": ["A learned potential took the relaxation's first steps, and DFT finished it. No distortion of lower symmetry was looked for, except any that an order of spins or orbitals brings, so the crystal may be unstable against one.", "The values with spin–orbit coupling rest on a further run, with no atom moved and the spins started along c. All the others leave it out.", "The hull is built from a list of measured and predicted phases of these elements, in the same method. Most of those were relaxed by a learned potential and then loosely by DFT, which in a few left the potential's cell as it was.", "The energies of the metals with a U, and of O₂, F₂ and Cl₂, each have a shift that is fitted to measured formation enthalpies.", "In our tests on fluorides of Cr and Co, the method favoured the metal's higher valence by about 0.2 eV per metal atom, which bears on the energy above the hull.", "A label such as Hg1 counts that element's sites, in the structure's order.", "In our tests on five chlorides and bromides, the gap in r²SCAN with a U was up to 1.5 eV too narrow. We have tested no fluoride, whose gap may be several eV too narrow.", "r²SCAN+U+rVV10 can choose the wrong magnetic order, or give one to a crystal that really has none.", "A U can give moments to a compound with one d electron that really has none, as it does the metal SrVO₃, and VO₂, whose ions really pair.", "With a U, an order of the d orbitals can distort a crystal far more than it really does."], "caution": "Some of these results are doubtful; see the notes after them.", "structure": {"cell": {"a": 8.595, "b": 7.186, "c": 5.602, "beta": 103.08}, "sites": [["Hg", "2a", 0, 0, 0], ["Hg", "4f", 0.25, 0.25, 0.5], ["V", "2b", 0, 0.5, 0], ["O", "4i", 0.1613, 0, 0.3367], ["F", "4i", 0.2827, 0, 0.853], ["F", "8j", 0.0359, 0.3228, 0.7829]], "relaxed_in": "r²SCAN+U+rVV10 (U = 1 eV on V)", "before_relaxation": {"source": "a calculated one, made by putting other elements into a structure from the Materials Project or the Crystallography Open Database and relaxing it with the learned potential PET-OMat", "space_group": "R-3m", "cell": {"a": 7.355, "c": 12.093}, "sites": [["Hg", "9d", 0.5, 0, 0.5], ["V", "3b", 0, 0, 0.5], ["O", "6c", 0, 0, 0.1703], ["F", "18h", 0.1194, 0.8806, 0.5906]]}}, "values": {"formation_energy_eV_per_atom": -1.894, "energy_above_hull_meV_per_atom": 0, "band_gap_eV": 0.87, "gap_is_direct": false, "least_direct_gap_eV": 0.95, "density_g_per_cm3": 7.87, "volume_Å3_per_atom": 14.04, "magnetic_order": "ferromagnetic", "kind_of_order_is_decided_in_this_method": false, "net_moment_μB_per_formula_unit": 1.0, "formation_energy_with_spin_orbit_eV_per_atom": -1.886, "band_gap_with_spin_orbit_eV": 0.85, "dimensions_of_bonding": 2, "is_polar": false, "nearest_neighbours_Å": {"V–F": 1.83, "Hg–O": 2.07}, "neighbours": {"Hg1": "2 O at 2.07 Å (180° apart) and 6 F (4 at 2.67 and 2 at 2.74 Å)", "Hg2": "2 O at 2.08 Å (180° apart) and 6 F (2 at 2.64, 2 at 2.66 and 2 at 2.74 Å)", "V": "6 F (4 at 1.83 and 2 at 1.86 Å) [VF₆ octahedron]", "O": "3 Hg (1 at 2.07 and 2 at 2.08 Å)", "F1": "1 V at 1.86 Å and 3 Hg (2 at 2.64 and 1 at 2.74 Å)", "F2": "1 V at 1.83 Å and 3 Hg (1 at 2.66, 1 at 2.67 and 1 at 2.74 Å)"}, "shortest_distances_of_other_pairs_Å": {"Hg–Hg": 3.59, "Hg–V": 3.59}, "lowest_mixture_of_other_formulas": [{"formula": "HgF2", "space_group": "Pnma", "share_of_atoms": 0.5, "formation_energy_eV_per_atom": -1.643, "structure_is_from": "the Materials Project"}, {"formula": "Hg2VF6", "space_group": "P-1", "share_of_atoms": 0.25, "formation_energy_eV_per_atom": -2.295, "structure_is_from": "our own calculations"}, {"formula": "HgV2O6", "space_group": "Pbca", "share_of_atoms": 0.25, "formation_energy_eV_per_atom": -1.924, "structure_is_from": "the Materials Project"}], "energy_above_that_mixture_meV_per_atom": -18}, "notes_on_the_results": {"notes": ["The lowest orders that were compared lie within 1 meV per magnetic atom of each other, so in this method the crystal would order only below about 10 K, if at all, unless other pairs of spins couple more strongly.", "The crystal's structure is within 0.1 Å of space group R-3m.", "The crystal's relaxation began in space group R-3m with 12 atoms in the primitive cell, and didn't keep that symmetry.", "Through its 2 O and 6 F, each Hg shares edges with 8 Hg and 2 V, and corners with 2 V. Through its 6 F, V shares edges with 6 Hg, and corners with 6 Hg.", "The strongest bonds, judged by their lengths, form layers and separate VF₆ groups, and the shortest contact between those is Hg–F at 2.64 Å.", "The formation energy is relative to solid Hg, V's fitted energy, O₂'s fitted energy and F₂'s fitted energy.", "The HgF₂ in the mixture lies 8 meV per atom below a measured form, which is in space group Fm-3m (COD 1010580).", "Another structure of this formula, one from Alexandria in space group C2/m, lies 26 meV per atom above the crystal.", "The relaxed crystal is itself among the listed phases, one from our own calculations.", "The magnetic order is undecided, since the lowest states are too close to rank with confidence.", "Occupations of the d shells' natural orbitals, out of 1 for each spin, with U = 1 eV on V: V, majority 0.98, 0.30, 0.28, 0.20, 0.19 and minority 0.27, 0.26, 0.17, 0.16, 0.13.", "The electrons with a U may settle in several states, and this is the lowest that a search found in this cell. The orbitals with a U have less symmetry than the starting structure, and the atoms were free to follow.", "The band gap is indirect, from Γ to the zone-boundary point k = (1, 0, −0.5). Both edges of the gap belong to the majority spin. The least direct gap within one spin lies at Γ. Here k is in the reciprocal axes of the conventional cell."]}, "run_times": {"relaxation_and_ground_state": ["r²SCAN+U+rVV10 single point, 12 runs (12 atoms): from 14 s (50 k-points, light settings) to 45 s (50 k-points, spin-polarised) on 4 vCPUs (Intel Xeon), summing to 4.8 min.", "r²SCAN+U+rVV10 single point, 10 runs (spin-polarised, light settings): from 6 s (24 atoms, 24 k-points) to 31 s (24 atoms, 108 k-points) on 16 vCPUs, summing to 2.7 min.", "r²SCAN+U+rVV10 search for the lowest filling of the orbitals, 3 runs (12 atoms, spin-polarised, light settings): from 27 s to 4.1 min (both of those: 18 k-points) on 4 vCPUs (Intel Xeon), summing to 8.1 min.", "r²SCAN+U+rVV10 search for the lowest filling of the orbitals (12 atoms, 18 k-points, spin-polarised, light settings): 8 s on 16 vCPUs (Intel Xeon).", "r²SCAN+U+rVV10 relaxation, 6 runs (spin-polarised): from 15 s (12 atoms, 120 k-points, 2 steps) to 62 s (12 atoms, 5×5×5 k-mesh, 2 steps) on 16 vCPUs (Intel Xeon), summing to 4.1 min.", "r²SCAN+U+rVV10 single point, 3 runs (12 atoms, spin-polarised): from 4 s (30 k-points, light settings) to 12 s (245 k-points) on 16 vCPUs (Intel Xeon), summing to 24 s.", "r²SCAN+U+rVV10 relaxation, 4 runs (spin-polarised, 2 steps): from 8 s (12 atoms, 5×5×5 k-mesh) to 79 s (24 atoms, 120 k-points) on 16 vCPUs (Intel Xeon), summing to 2.1 min.", "r²SCAN+U+rVV10 single point with band energies, 3 runs (12 atoms, spin-polarised): from 7 s (75 k-points, bands at 13 k-points) to 2.0 min (245 k-points, bands at 221 k-points) on 16 vCPUs (Intel Xeon), summing to 2.3 min.", "r²SCAN+U+rVV10+SOC single point with band energies (12 atoms, 75 k-points, bands at 13 k-points): 72 s on 16 vCPUs (Intel Xeon).", "Together these used 4.3 vCPU-hours."]}}